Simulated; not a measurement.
{"series": "Capture at the (-2/-3) level of H_i in Hf₀.₅Zr₀.₅O₂ in hafnia's polar orthorhombic form, with Hf and Zr in alternate (001) planes, alone and with a neighbouring defect", "what_changes": "the neighbour", "about": "These values are gathered from the members' own records, and the series may have further members that aren't given here. A pair of members is compared in the methods that have both. The methods disagree on it if two put it in opposite orders, each by more than any stated margin, and it's otherwise too close to tell if one is within that margin. Signs are counted likewise. A percentage is null where the mean size is within the margin. Agreement between methods doesn't show that they're right.", "quantities": [{"quantity": "the level above the valence band, in eV", "methods_and_checks": ["DFT, in supercells of 120 to 224 sites, with the screened hybrid HSE06, r²SCAN with 1/ε∞ of exact exchange (DD-r²SCAN), the middle-range hybrid HISS and plain r²SCAN. Each has its own band edges and its own curves, along the line between the two charges' minima. A small v is a vacancy. HSE06's levels passed their lab check, missing 55 measured ones, mostly in Si, Ge and GaN, by 0.13 eV on average (10% of the gap), while HISS's and r²SCAN's failed it. HSE06's differences within a host missed by 0.14 eV, nearly their own mean size, its only three in oxides were about 0.4 eV too shallow, and no gate oxide or silicon nitride was checked."], "members": [{"member": "v_Hf–H_i", "note": "-2 is never the stable charge. Its own record has further notes.", "HSE06": 1.35, "DD-r²SCAN": 1.74, "HISS": 1.89, "r²SCAN": 0.65}, {"member": "v_O–H_i", "note": "It lies on site 1 of O's 4 kinds (1 Hf and 2 Zr at a mean 2.11 Å in the crystal). Its own record has further notes. It's outside the gap in r²SCAN.", "HSE06": 5.4, "DD-r²SCAN": 5.87, "HISS": 6.16, "r²SCAN": 4.62}, {"member": "v_Zr–H_i", "note": "-2 is never the stable charge. Its own record has further notes.", "HSE06": 1.4, "DD-r²SCAN": 1.8, "HISS": 1.96, "r²SCAN": 0.7}, {"member": "Mg_Hf–H_i", "note": "-2 is never the stable charge. Its own record has further notes.", "HSE06": 3.29, "DD-r²SCAN": 3.62, "HISS": 3.87, "r²SCAN": 2.5}, {"member": "Ti_Hf–H_i", "HSE06": 5.12, "DD-r²SCAN": 5.39, "HISS": 5.65, "r²SCAN": 4.28}, {"member": "Sr_Hf–H_i", "note": "-2 is never the stable charge. Its own record has further notes.", "HSE06": 2.49, "DD-r²SCAN": 2.81, "HISS": 3.05, "r²SCAN": 1.7}, {"member": "Ta_Hf–H_i", "HSE06": 5.15, "DD-r²SCAN": 5.51, "HISS": 5.82, "r²SCAN": 4.35}], "agreement": {"margin": 0.03, "all methods": {"on_each_member's_sign": {"agree": 7, "disagree": 0}, "on_each_pair's_order": {"agree": 20, "disagree": 0, "too_close_to_tell": 1}}, "DD-r²SCAN against HSE06": {"on_each_member's_sign": {"agree": 7, "disagree": 0}, "on_each_pair's_order": {"agree": 20, "disagree": 0, "too_close_to_tell": 1}, "mean_difference": 0.363, "mean_absolute_difference_as_percent_of_the_mean_size": 10.5, "mean_absolute_difference_in_changes_between_members_as_percent_of_their_mean_size": 3.7}, "HISS against HSE06": {"on_each_member's_sign": {"agree": 7, "disagree": 0}, "on_each_pair's_order": {"agree": 20, "disagree": 0, "too_close_to_tell": 1}, "mean_difference": 0.6, "mean_absolute_difference_as_percent_of_the_mean_size": 17.4, "mean_absolute_difference_in_changes_between_members_as_percent_of_their_mean_size": 4.4}, "r²SCAN against HSE06": {"on_each_member's_sign": {"agree": 7, "disagree": 0}, "on_each_pair's_order": {"agree": 20, "disagree": 0, "too_close_to_tell": 1}, "mean_difference": -0.771, "mean_absolute_difference_as_percent_of_the_mean_size": 22.3, "mean_absolute_difference_in_changes_between_members_as_percent_of_their_mean_size": 2.8}}}, {"quantity": "the mean of the two charges' relaxation energies, in eV", "methods_and_checks": ["DFT, in supercells of 120 to 224 sites, with the screened hybrid HSE06, r²SCAN with 1/ε∞ of exact exchange (DD-r²SCAN), the middle-range hybrid HISS and plain r²SCAN. Each has its own band edges and its own curves, along the line between the two charges' minima. A small v is a vacancy. These missed their lab check: 20 in HSE06, mostly in GaN, were too large by 0.17 eV on average (53% of their mean), as an offset and not a factor, though changes within a host were good to 28%."], "members": [{"member": "v_Hf–H_i", "note": "-2 is never the stable charge. Its own record has further notes. r²SCAN's rests on an extended curve.", "HSE06": 1.36, "DD-r²SCAN": 1.41, "HISS": 1.56, "r²SCAN": 1.03}, {"member": "v_O–H_i", "note": "It lies on site 1 of O's 4 kinds (1 Hf and 2 Zr at a mean 2.11 Å in the crystal). Its own record has further notes. r²SCAN's rests on an extended curve.", "HSE06": 0.91, "DD-r²SCAN": 0.94, "r²SCAN": 0.8}, {"member": "v_Zr–H_i", "note": "-2 is never the stable charge. Its own record has further notes. r²SCAN's rests on an extended curve.", "HSE06": 1.36, "DD-r²SCAN": 1.41, "HISS": 1.54, "r²SCAN": 1.05}, {"member": "Mg_Hf–H_i", "note": "-2 is never the stable charge. Its own record has further notes. HSE06's, HISS's and r²SCAN's rest on an extended curve.", "HSE06": 2.7, "DD-r²SCAN": 2.76, "HISS": 3.04, "r²SCAN": 2.43}, {"member": "Ti_Hf–H_i", "note": "r²SCAN's rests on an extended curve.", "HSE06": 0.94, "DD-r²SCAN": 1.0, "HISS": 1.1, "r²SCAN": 0.71}, {"member": "Sr_Hf–H_i", "note": "-2 is never the stable charge. Its own record has further notes.", "HSE06": 2.75, "DD-r²SCAN": 2.88, "HISS": 3.1}, {"member": "Ta_Hf–H_i", "note": "r²SCAN's rests on an extended curve.", "HSE06": 0.75, "DD-r²SCAN": 0.79, "HISS": 0.83}]}, {"quantity": "the classical barrier to capturing an electron, in eV, where the level is in the gap and the curves give one under 2.5", "methods_and_checks": ["DFT, in supercells of 120 to 224 sites, with the screened hybrid HSE06, r²SCAN with 1/ε∞ of exact exchange (DD-r²SCAN), the middle-range hybrid HISS and plain r²SCAN. Each has its own band edges and its own curves, along the line between the two charges' minima. A small v is a vacancy. These missed their lab check: half of 16 in HSE06 were 0.12 to 2.3 eV where the measured activation energy is under 0.09, so a high one doesn't show that the real capture is slow."], "members": [{"member": "v_Hf–H_i", "note": "-2 is never the stable charge. Its own record has further notes."}, {"member": "v_O–H_i", "note": "It lies on site 1 of O's 4 kinds (1 Hf and 2 Zr at a mean 2.11 Å in the crystal). Its own record has further notes.", "DD-r²SCAN": 0.06}, {"member": "v_Zr–H_i", "note": "-2 is never the stable charge. Its own record has further notes. HSE06's and r²SCAN's rest on an extended curve."}, {"member": "Mg_Hf–H_i", "note": "-2 is never the stable charge. Its own record has further notes. HSE06's, DD-r²SCAN's and HISS's rest on an extended curve."}, {"member": "Ti_Hf–H_i", "HSE06": 0.05, "DD-r²SCAN": 0.0, "HISS": 0.02, "r²SCAN": 0.09}, {"member": "Sr_Hf–H_i", "note": "-2 is never the stable charge. Its own record has further notes."}, {"member": "Ta_Hf–H_i", "note": "DD-r²SCAN's rests on an extended curve.", "HSE06": 0.02, "DD-r²SCAN": 0.0, "HISS": 0.01}]}, {"quantity": "the classical barrier to capturing a hole, in eV, where the level is in the gap and the curves give one under 2.5", "methods_and_checks": ["DFT, in supercells of 120 to 224 sites, with the screened hybrid HSE06, r²SCAN with 1/ε∞ of exact exchange (DD-r²SCAN), the middle-range hybrid HISS and plain r²SCAN. Each has its own band edges and its own curves, along the line between the two charges' minima. A small v is a vacancy. These missed their lab check: half of 16 in HSE06 were 0.12 to 2.3 eV where the measured activation energy is under 0.09, so a high one doesn't show that the real capture is slow."], "members": [{"member": "v_Hf–H_i", "note": "-2 is never the stable charge. Its own record has further notes. HSE06's, DD-r²SCAN's, HISS's and r²SCAN's rest on an extended curve.", "HSE06": 0.0, "DD-r²SCAN": 0.03, "HISS": 0.04, "r²SCAN": 0.0}, {"member": "v_O–H_i", "note": "It lies on site 1 of O's 4 kinds (1 Hf and 2 Zr at a mean 2.11 Å in the crystal). Its own record has further notes. HSE06's is over 2.5."}, {"member": "v_Zr–H_i", "note": "-2 is never the stable charge. Its own record has further notes. HSE06's, DD-r²SCAN's, HISS's and r²SCAN's rest on an extended curve.", "HSE06": 0.0, "DD-r²SCAN": 0.04, "HISS": 0.05, "r²SCAN": 0.0}, {"member": "Mg_Hf–H_i", "note": "-2 is never the stable charge. Its own record has further notes. r²SCAN's rests on an extended curve. In DD-r²SCAN the carrier moves to other atoms on the way to the valence band, and the curves follow it.", "r²SCAN": 0.08}, {"member": "Ti_Hf–H_i", "note": "HSE06's is over 2.5."}, {"member": "Sr_Hf–H_i", "note": "-2 is never the stable charge. Its own record has further notes."}, {"member": "Ta_Hf–H_i", "note": "HSE06's is over 2.5."}]}]}